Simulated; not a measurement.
{"material": "amorphous Lu₀.₆Zr₀.₄O₁.₀₃N₀.₄₄ on GaN", "family": "amorphous insulators on GaN and silicon carbide", "design": {"channel": "GaN", "host": "Lu", "guest": "Zr", "share": 0.4, "nitrogen": 0.3}, "what": "one periodic stack of amorphous Lu₀.₆Zr₀.₄O₁.₀₃N₀.₄₄ and GaN(0001), with two interfaces", "formula": "Ga120Lu27Zr18H18N143O51", "method": "Quenched from the melt with the learned potential PET-MAD, and partly relaxed in r²SCAN with the channel's inner planes held. The barriers use this stack's line-up, HSE06 edges for the channel, and dielectric-dependent PBE0 edges for the vibrating glass. The channel is two mirrored halves, whose backs are capped with hydrogen and face each other across a gap.", "check_against_measurements": {"summary": "Barriers for holes were compared with 18 photoemission values from three groups, mostly of simple oxides on GaN. A change of insulator within one group's values was 0.63 eV off, against 1.03 eV for predicting no change, but among the metal oxides alone it was hardly better than predicting no change. Barriers for electrons failed the same check (1.6 eV off, no better than no change), and oxynitrides, the interface's own dipole and the other properties are unchecked.", "properties": {"barrier for holes": {"bar": "missed, with an error in a change of 0.63 eV, where 0.5 was allowed and predicting no change gives 1.03", "least_change_taken_as_resolved": "0.65 eV"}}, "failed": {"barrier for electrons": "an error in a change of 1.63 eV, against a bar of 0.50 and 1.60 for predicting no change"}}, "known_limit": "Against 12 measured cases on GaN and SiC, ten of this method's conduction edges were within about 0.8 eV, as often high as low. MgO's was about 3 eV too low, and that of an oxide of Al and Ti 1.5 eV too high. So a change in the barrier for electrons between insulators was no better than predicting none.", "caveats": ["By our own rule, a cell is partly crystallised if its cations' strongest Bragg peak is over half a perfect crystal's. Glassy ones have 0.15 to 0.4 of it, and some lie between.", "The hybrid's gaps of these glasses can miss those of real films by about 2 eV either way. Silica's is 9.9 eV against a measured 8.9 (Afanas'ev and Stesmans, 2000), and MgO's barriers on GaN are 2.3 eV for holes and 0.1 for electrons, against a measured 1.2 and 2.8 (Supardan and colleagues, 2019)."], "quench_ps": 13.8, "partly_crystallised": false, "strongest_bragg_peak_of_the_cations": 0.312, "barriers_ev": {"electrons": 0.438, "holes": 0.291}, "r2scan_gap_at_one_k_point_ev": 1.513, "largest_force_left_ev_angstrom": 0.666, "structure_from_learned_potential": {"lattice_angstrom": [[9.567, 5.524, 0.0], [-9.567, 5.524, 0.0], [0.0, 0.0, 47.822]], "sites_fractional": [["Ga", 0.9991, 0.4977, 0.5882], ["Ga", 0.1725, 0.8292, 0.5882], ["Ga", 0.9998, 0.992, 0.5903], ["Ga", 0.1645, 0.3256, 0.5778], ["Ga", 0.3307, 0.6586, 0.5845], ["Ga", 0.3313, 0.161, 0.5867], ["Ga", 0.5018, 0.4935, 0.5868], ["Ga", 0.6688, 0.8323, 0.5868], ["Ga", 0.4994, 0.9989, 0.579], ["Ga", 0.6638, 0.3283, 0.5895], ["Ga", 0.8359, 0.6641, 0.5869], ["Ga", 0.8334, 0.1615, 0.5893], ["N", 0.1651, 0.6606, 0.573], ["N", 0.3327, 0.998, 0.5718], ["N", 0.1635, 0.1582, 0.5728], ["N", 0.3348, 0.4934, 0.5722], ["N", 0.4988, 0.8294, 0.5734], ["N", 0.4989, 0.3269, 0.5734], ["N", 0.6655, 0.6635, 0.5734], ["N", 0.8362, 0.997, 0.5737], ["N", 0.6686, 0.1651, 0.5732], ["N", 0.8313, 0.492, 0.5741], ["N", 0.0053, 0.8302, 0.5738], ["N", 0.999, 0.3313, 0.5736], ["Ga", 0.1652, 0.6662, 0.5325], ["Ga", 0.3313, 0.9994, 0.5313], ["Ga", 0.1656, 0.1624, 0.5316], ["Ga", 0.3355, 0.5005, 0.531], ["Ga", 0.5008, 0.832, 0.5314], ["Ga", 0.5005, 0.3324, 0.5328], ["Ga", 0.6672, 0.6664, 0.5327], ["Ga", 0.8347, 0.0, 0.5333], ["Ga", 0.6691, 0.1692, 0.5321], ["Ga", 0.8328, 0.4989, 0.5331], ["Ga", 0.0006, 0.8332, 0.5332], ["Ga", 0.9975, 0.3335, 0.5319], ["N", 0.0, 0.5, 0.519], ["N", 0.1667, 0.8333, 0.519], ["N", 0.0, 0.0, 0.519], ["N", 0.1667, 0.3333, 0.519], ["N", 0.3333, 0.6667, 0.519], ["N", 0.3333, 0.1667, 0.519], ["N", 0.5, 0.5, 0.519], ["N", 0.6667, 0.8333, 0.519], ["N", 0.5, 0.0, 0.519], ["N", 0.6667, 0.3333, 0.519], ["N", 0.8333, 0.6667, 0.519], ["N", 0.8333, 0.1667, 0.519], ["Ga", 0.0, 0.5, 0.4781], ["Ga", 0.1667, 0.8333, 0.4781], ["Ga", 0.0, 0.0, 0.4781], ["Ga", 0.1667, 0.3333, 0.4781], ["Ga", 0.3333, 0.6667, 0.4781], ["Ga", 0.3333, 0.1667, 0.4781], ["Ga", 0.5, 0.5, 0.4781], ["Ga", 0.6667, 0.8333, 0.4781], ["Ga", 0.5, 0.0, 0.4781], ["Ga", 0.6667, 0.3333, 0.4781], ["Ga", 0.8333, 0.6667, 0.4781], ["Ga", 0.8333, 0.1667, 0.4781], ["N", 0.1667, 0.6667, 0.4647], ["N", 0.3333, 1.0, 0.4647], ["N", 0.1667, 0.1667, 0.4647], ["N", 0.3333, 0.5, 0.4647], ["N", 0.5, 0.8333, 0.4647], ["N", 0.5, 0.3333, 0.4647], ["N", 0.6667, 0.6667, 0.4647], ["N", 0.8333, 1.0, 0.4647], ["N", 0.6667, 0.1667, 0.4647], ["N", 0.8333, 0.5, 0.4647], ["N", 0.0, 0.8333, 0.4647], ["N", 1.0, 0.3333, 0.4647], ["Ga", 0.1667, 0.6667, 0.4238], ["Ga", 0.3333, 1.0, 0.4238], ["Ga", 0.1667, 0.1667, 0.4238], ["Ga", 0.3333, 0.5, 0.4238], ["Ga", 0.5, 0.8333, 0.4238], ["Ga", 0.5, 0.3333, 0.4238], ["Ga", 0.6667, 0.6667, 0.4238], ["Ga", 0.8333, 1.0, 0.4238], ["Ga", 0.6667, 0.1667, 0.4238], ["Ga", 0.8333, 0.5, 0.4238], ["Ga", 0.0, 0.8333, 0.4238], ["Ga", 1.0, 0.3333, 0.4238], ["N", 0.0, 0.5, 0.4104], ["N", 0.1667, 0.8333, 0.4104], ["N", 0.0, 0.0, 0.4104], ["N", 0.1667, 0.3333, 0.4104], ["N", 0.3333, 0.6667, 0.4104], ["N", 0.3333, 0.1667, 0.4104], ["N", 0.5, 0.5, 0.4104], ["N", 0.6667, 0.8333, 0.4104], ["N", 0.5, 0.0, 0.4104], ["N", 0.6667, 0.3333, 0.4104], ["N", 0.8333, 0.6667, 0.4104], ["N", 0.8333, 0.1667, 0.4104], ["Ga", 0.0, 0.5, 0.3695], ["Ga", 0.1667, 0.8333, 0.3695], ["Ga", 0.0, 0.0, 0.3695], ["Ga", 0.1667, 0.3333, 0.3695], ["Ga", 0.3333, 0.6667, 0.3695], ["Ga", 0.3333, 0.1667, 0.3695], ["Ga", 0.5, 0.5, 0.3695], ["Ga", 0.6667, 0.8333, 0.3695], ["Ga", 0.5, 0.0, 0.3695], ["Ga", 0.6667, 0.3333, 0.3695], ["Ga", 0.8333, 0.6667, 0.3695], ["Ga", 0.8333, 0.1667, 0.3695], ["N", 0.1667, 0.6667, 0.3561], ["N", 0.3333, 1.0, 0.3561], ["N", 0.1667, 0.1667, 0.3561], ["N", 0.3333, 0.5, 0.3561], ["N", 0.5, 0.8333, 0.3561], ["N", 0.5, 0.3333, 0.3561], ["N", 0.6667, 0.6667, 0.3561], ["N", 0.8333, 1.0, 0.3561], ["N", 0.6667, 0.1667, 0.3561], ["N", 0.8333, 0.5, 0.3561], ["N", 0.0, 0.8333, 0.3561], ["N", 1.0, 0.3333, 0.3561], ["H", 0.3333, 1.0, 0.3348], ["H", 0.1667, 0.1667, 0.3348], ["H", 0.3333, 0.5, 0.3348], ["H", 0.5, 0.8333, 0.3348], ["H", 0.6667, 0.6667, 0.3348], ["H", 0.6667, 0.1667, 0.3348], ["H", 0.8333, 0.5, 0.3348], ["H", 0.0, 0.8333, 0.3348], ["H", 1.0, 0.3333, 0.3348], ["Ga", 0.0023, 0.5098, 0.9999], ["Ga", 0.1692, 0.8564, 0.0002], ["Ga", 0.0195, 0.0061, 0.9997], ["Ga", 0.1691, 0.3375, 0.0004], ["Ga", 0.3338, 0.6718, 0.9995], ["Ga", 0.3181, 0.1574, 0.0003], ["Ga", 0.5069, 0.5064, 0.9994], ["Ga", 0.6693, 0.8388, 0.9992], ["Ga", 0.504, 0.0048, 0.9998], ["Ga", 0.6671, 0.3351, 0.0], ["Ga", 0.8363, 0.6753, 0.9984], ["Ga", 0.8404, 0.1724, 0.0006], ["N", 0.1692, 0.6808, 0.0116], ["N", 0.3414, 0.0061, 0.0144], ["N", 0.1678, 0.177, 0.0164], ["N", 0.3377, 0.5055, 0.0126], ["N", 0.5021, 0.8377, 0.0133], ["N", 0.4944, 0.3308, 0.0113], ["N", 0.6683, 0.6715, 0.0134], ["N", 0.8436, 0.0042, 0.0113], ["N", 0.6716, 0.1704, 0.0133], ["N", 0.8321, 0.5049, 0.0124], ["N", 0.9995, 0.835, 0.0149], ["N", 0.0042, 0.3425, 0.0136], ["Ga", 0.1673, 0.669, 0.0535], ["Ga", 0.3344, 0.0004, 0.0548], ["Ga", 0.1666, 0.1678, 0.0556], ["Ga", 0.3341, 0.5004, 0.0538], ["Ga", 0.5003, 0.8337, 0.054], ["Ga", 0.4986, 0.3327, 0.0535], ["Ga", 0.6672, 0.6675, 0.054], ["Ga", 0.8353, 0.0002, 0.0534], ["Ga", 0.6671, 0.1669, 0.0542], ["Ga", 0.8334, 0.5012, 0.0537], ["Ga", 0.9996, 0.8331, 0.0549], ["Ga", 0.001, 0.3345, 0.0542], ["N", 0.0, 0.5, 0.0677], ["N", 0.1667, 0.8333, 0.0677], ["N", 0.0, 0.0, 0.0677], ["N", 0.1667, 0.3333, 0.0677], ["N", 0.3333, 0.6667, 0.0677], ["N", 0.3333, 0.1667, 0.0677], ["N", 0.5, 0.5, 0.0677], ["N", 0.6667, 0.8333, 0.0677], ["N", 0.5, 0.0, 0.0677], ["N", 0.6667, 0.3333, 0.0677], ["N", 0.8333, 0.6667, 0.0677], ["N", 0.8333, 0.1667, 0.0677], ["Ga", 0.0, 0.5, 0.1086], ["Ga", 0.1667, 0.8333, 0.1086], ["Ga", 0.0, 0.0, 0.1086], ["Ga", 0.1667, 0.3333, 0.1086], ["Ga", 0.3333, 0.6667, 0.1086], ["Ga", 0.3333, 0.1667, 0.1086], ["Ga", 0.5, 0.5, 0.1086], ["Ga", 0.6667, 0.8333, 0.1086], ["Ga", 0.5, 0.0, 0.1086], ["Ga", 0.6667, 0.3333, 0.1086], ["Ga", 0.8333, 0.6667, 0.1086], ["Ga", 0.8333, 0.1667, 0.1086], ["N", 0.1667, 0.6667, 0.122], ["N", 0.3333, 1.0, 0.122], ["N", 0.1667, 0.1667, 0.122], ["N", 0.3333, 0.5, 0.122], ["N", 0.5, 0.8333, 0.122], ["N", 0.5, 0.3333, 0.122], ["N", 0.6667, 0.6667, 0.122], ["N", 0.8333, 1.0, 0.122], ["N", 0.6667, 0.1667, 0.122], ["N", 0.8333, 0.5, 0.122], ["N", 0.0, 0.8333, 0.122], ["N", 1.0, 0.3333, 0.122], ["Ga", 0.1667, 0.6667, 0.1629], ["Ga", 0.3333, 1.0, 0.1629], ["Ga", 0.1667, 0.1667, 0.1629], ["Ga", 0.3333, 0.5, 0.1629], ["Ga", 0.5, 0.8333, 0.1629], ["Ga", 0.5, 0.3333, 0.1629], ["Ga", 0.6667, 0.6667, 0.1629], ["Ga", 0.8333, 1.0, 0.1629], ["Ga", 0.6667, 0.1667, 0.1629], ["Ga", 0.8333, 0.5, 0.1629], ["Ga", 0.0, 0.8333, 0.1629], ["Ga", 1.0, 0.3333, 0.1629], ["N", 0.0, 0.5, 0.1763], ["N", 0.1667, 0.8333, 0.1763], ["N", 0.0, 0.0, 0.1763], ["N", 0.1667, 0.3333, 0.1763], ["N", 0.3333, 0.6667, 0.1763], ["N", 0.3333, 0.1667, 0.1763], ["N", 0.5, 0.5, 0.1763], ["N", 0.6667, 0.8333, 0.1763], ["N", 0.5, 0.0, 0.1763], ["N", 0.6667, 0.3333, 0.1763], ["N", 0.8333, 0.6667, 0.1763], ["N", 0.8333, 0.1667, 0.1763], ["Ga", 0.0, 0.5, 0.2172], ["Ga", 0.1667, 0.8333, 0.2172], ["Ga", 0.0, 0.0, 0.2172], ["Ga", 0.1667, 0.3333, 0.2172], ["Ga", 0.3333, 0.6667, 0.2172], ["Ga", 0.3333, 0.1667, 0.2172], ["Ga", 0.5, 0.5, 0.2172], ["Ga", 0.6667, 0.8333, 0.2172], ["Ga", 0.5, 0.0, 0.2172], ["Ga", 0.6667, 0.3333, 0.2172], ["Ga", 0.8333, 0.6667, 0.2172], ["Ga", 0.8333, 0.1667, 0.2172], ["N", 0.1667, 0.6667, 0.2306], ["N", 0.3333, 1.0, 0.2306], ["N", 0.1667, 0.1667, 0.2306], ["N", 0.3333, 0.5, 0.2306], ["N", 0.5, 0.8333, 0.2306], ["N", 0.5, 0.3333, 0.2306], ["N", 0.6667, 0.6667, 0.2306], ["N", 0.8333, 1.0, 0.2306], ["N", 0.6667, 0.1667, 0.2306], ["N", 0.8333, 0.5, 0.2306], ["N", 0.0, 0.8333, 0.2306], ["N", 1.0, 0.3333, 0.2306], ["H", 0.3333, 1.0, 0.2519], ["H", 0.1667, 0.1667, 0.2519], ["H", 0.3333, 0.5, 0.2519], ["H", 0.5, 0.8333, 0.2519], ["H", 0.6667, 0.6667, 0.2519], ["H", 0.6667, 0.1667, 0.2519], ["H", 0.8333, 0.5, 0.2519], ["H", 0.0, 0.8333, 0.2519], ["H", 1.0, 0.3333, 0.2519], ["Zr", 0.0013, 0.0205, 0.8823], ["Lu", 0.7195, 0.7404, 0.9354], ["O", 0.0909, 0.3017, 0.7937], ["N", 0.8331, 0.1657, 0.6274], ["N", 0.0094, 0.9856, 0.6295], ["O", 0.5196, 0.7539, 0.7866], ["Zr", 0.5814, 0.5005, 0.8284], ["O", 0.8515, 0.7219, 0.9621], ["N", 0.3647, 0.4516, 0.7496], ["O", 0.7909, 0.3532, 0.7391], ["O", 0.1765, 0.0273, 0.8996], ["O", 0.6345, 0.9984, 0.9095], ["Zr", 0.9231, 0.0006, 0.7649], ["Lu", 0.6741, 0.1637, 0.9362], ["Zr", 0.0097, 0.3523, 0.942], ["N", 0.2141, 0.6422, 0.7734], ["O", 0.878, 0.3154, 0.9061], ["O", 0.3488, 0.8174, 0.898], ["Lu", 0.6614, 0.8674, 0.8189], ["Lu", 0.8465, 0.7327, 0.7091], ["O", 0.5039, 0.0106, 0.9611], ["Lu", 0.9148, 0.2848, 0.7135], ["N", 0.6051, 0.5222, 0.786], ["Zr", 0.7875, 0.689, 0.8739], ["O", 0.1864, 0.6875, 0.8488], ["O", 0.4963, 0.6675, 0.9109], ["Lu", 0.3704, 0.8033, 0.648], ["Lu", 0.3209, 0.7029, 0.8156], ["Lu", 0.3305, 0.5171, 0.7059], ["O", 0.7224, 0.5473, 0.6787], ["Zr", 0.581, 0.6629, 0.755], ["O", 0.305, 0.3944, 0.6695], ["Lu", 0.2356, 0.2997, 0.8248], ["O", 0.8369, 0.3808, 0.6824], ["O", 0.6086, 0.2702, 0.7834], ["O", 0.4887, 0.2427, 0.73], ["O", 0.7085, 0.5587, 0.9075], ["O", 0.355, 0.9174, 0.7933], ["O", 0.3298, 0.5201, 0.8351], ["Zr", 0.1806, 0.452, 0.7626], ["N", 0.5756, 0.025, 0.7347], ["N", 0.7494, 0.5052, 0.8455], ["N", 0.0452, 0.1756, 0.8506], ["N", 0.8325, 0.6524, 0.6255], ["Lu", 0.6636, 0.6573, 0.6458], ["O", 0.3366, 0.2173, 0.7954], ["O", 0.6726, 0.541, 0.7327], ["O", 0.1995, 0.4825, 0.9043], ["N", 0.1647, 0.3174, 0.9602], ["N", 0.9706, 0.6723, 0.7394], ["Lu", 0.1843, 0.4681, 0.6457], ["Lu", 0.4569, 0.1152, 0.8161], ["N", 0.9421, 0.3936, 0.8444], ["Lu", 0.3803, 0.1997, 0.884], ["O", 0.2475, 0.629, 0.6753], ["N", 0.1208, 0.4534, 0.7215], ["Lu", 0.9099, 0.2073, 0.8198], ["Lu", 0.1928, 0.8502, 0.8786], ["Zr", 0.9733, 0.5985, 0.8369], ["O", 0.6538, 0.6949, 0.8428], ["O", 0.6522, 0.8469, 0.9611], ["Zr", 0.6937, 0.1628, 0.7637], ["Zr", 0.6399, 0.9149, 0.7053], ["O", 0.0169, 0.5014, 0.6277], ["Lu", 0.7988, 0.5206, 0.7687], ["O", 0.9681, 0.6553, 0.7967], ["Lu", 0.6997, 0.1923, 0.6557], ["N", 0.0232, 0.7429, 0.6777], ["Lu", 0.4127, 0.8317, 0.7565], ["Lu", 0.5255, 0.9971, 0.8752], ["O", 0.6577, 0.3254, 0.9611], ["Lu", 0.3624, 0.6476, 0.8779], ["Zr", 0.1809, 0.1603, 0.9387], ["O", 0.6376, 0.3029, 0.6275], ["O", 0.0093, 0.5011, 0.9615], ["Zr", 0.1429, 0.9363, 0.6496], ["N", 0.4849, 0.7242, 0.7238], ["O", 0.7365, 0.8174, 0.6809], ["O", 0.4994, 0.4794, 0.6253], ["O", 0.0346, 0.1697, 0.9109], ["N", 0.3668, 0.3079, 0.9217], ["N", 0.1722, 0.028, 0.9714], ["Lu", 0.4277, 0.2952, 0.6514], ["O", 0.3348, 0.6302, 0.6225], ["O", 0.6957, 0.0701, 0.799], ["Zr", 0.4553, 0.3343, 0.7646], ["O", 0.3355, 0.6584, 0.9611], ["O", 0.6629, 0.8311, 0.6255], ["O", 0.0809, 0.9611, 0.7633], ["O", 0.4915, 0.8317, 0.8459], ["N", 0.2317, 0.849, 0.6257], ["O", 0.2793, 0.0568, 0.6804], ["Zr", 0.1119, 0.797, 0.7676], ["Lu", 0.3511, 0.4995, 0.9387], ["N", 0.5185, 0.9662, 0.6774], ["N", 0.5714, 0.2362, 0.9026], ["Zr", 0.4247, 0.0506, 0.7046], ["O", 0.8182, 0.1028, 0.6875], ["O", 0.5515, 0.2401, 0.6802], ["N", 0.7737, 0.8392, 0.7427], ["O", 0.8487, 0.1935, 0.9616], ["O", 0.8855, 0.1635, 0.7512], ["O", 0.349, 0.0212, 0.8566], ["O", 0.426, 0.3176, 0.846], ["Lu", 0.7443, 0.3336, 0.8711], ["O", 0.6315, 0.1609, 0.8452], ["Zr", 0.6759, 0.3883, 0.7072], ["Lu", 0.1226, 0.6677, 0.7092], ["Lu", 0.4807, 0.8369, 0.9372], ["N", 0.8219, 0.863, 0.8948], ["O", 0.8733, 0.9821, 0.8043], ["Zr", 0.5793, 0.393, 0.9317], ["Zr", 0.9032, 0.5708, 0.6527], ["Lu", 0.0401, 0.3344, 0.8789], ["N", 0.987, 0.7684, 0.8612], ["Lu", 0.8418, 0.9997, 0.6483], ["O", 0.3057, 0.1424, 0.6244], ["O", 0.27, 0.863, 0.7293], ["O", 0.5389, 0.5239, 0.9595]]}, "structure_after_r2scan": {"lattice_angstrom": [[9.567, 5.524, 0.0], [-9.567, 5.524, 0.0], [0.0, 0.0, 47.822]], "sites_fractional": [["Ga", 0.9999, 0.5012, 0.5882], ["Ga", 0.1669, 0.8314, 0.5871], ["Ga", 0.001, 0.9979, 0.5913], ["Ga", 0.1654, 0.3285, 0.5781], ["Ga", 0.3315, 0.6651, 0.5857], ["Ga", 0.3354, 0.1669, 0.587], ["Ga", 0.5026, 0.4994, 0.5856], ["Ga", 0.671, 0.8376, 0.5865], ["Ga", 0.5009, 0.0026, 0.5795], ["Ga", 0.6665, 0.3353, 0.5898], ["Ga", 0.8373, 0.6704, 0.5879], ["Ga", 0.8305, 0.1638, 0.5902], ["N", 0.1653, 0.6631, 0.5728], ["N", 0.3329, 1.0, 0.5722], ["N", 0.1659, 0.162, 0.5731], ["N", 0.334, 0.499, 0.5726], ["N", 0.4998, 0.833, 0.5733], ["N", 0.5029, 0.3334, 0.5731], ["N", 0.6682, 0.6687, 0.5733], ["N", 0.8375, 0.0029, 0.5738], ["N", 0.6679, 0.1709, 0.5735], ["N", 0.8335, 0.4989, 0.5745], ["N", 0.0024, 0.8354, 0.5734], ["N", 0.9985, 0.333, 0.5742], ["Ga", 0.1655, 0.6662, 0.5325], ["Ga", 0.3314, 0.9998, 0.5316], ["Ga", 0.1656, 0.1625, 0.532], ["Ga", 0.3354, 0.5014, 0.5314], ["Ga", 0.5007, 0.8323, 0.5317], ["Ga", 0.5012, 0.333, 0.5328], ["Ga", 0.6681, 0.6674, 0.5327], ["Ga", 0.8353, 0.0009, 0.5335], ["Ga", 0.669, 0.1699, 0.5324], ["Ga", 0.8328, 0.5001, 0.5335], ["Ga", 0.9997, 0.8339, 0.5332], ["Ga", 0.9972, 0.3335, 0.5323], ["N", 0.0, 0.5, 0.519], ["N", 0.1667, 0.8333, 0.519], ["N", 0.0, 0.0, 0.519], ["N", 0.1667, 0.3333, 0.519], ["N", 0.3333, 0.6667, 0.519], ["N", 0.3333, 0.1667, 0.519], ["N", 0.5, 0.5, 0.519], ["N", 0.6667, 0.8333, 0.519], ["N", 0.5, 0.0, 0.519], ["N", 0.6667, 0.3333, 0.519], ["N", 0.8333, 0.6667, 0.519], ["N", 0.8333, 0.1667, 0.519], ["Ga", 0.0, 0.5, 0.4781], ["Ga", 0.1667, 0.8333, 0.4781], ["Ga", 0.0, 0.0, 0.4781], ["Ga", 0.1667, 0.3333, 0.4781], ["Ga", 0.3333, 0.6667, 0.4781], ["Ga", 0.3333, 0.1667, 0.4781], ["Ga", 0.5, 0.5, 0.4781], ["Ga", 0.6667, 0.8333, 0.4781], ["Ga", 0.5, 0.0, 0.4781], ["Ga", 0.6667, 0.3333, 0.4781], ["Ga", 0.8333, 0.6667, 0.4781], ["Ga", 0.8333, 0.1667, 0.4781], ["N", 0.1667, 0.6667, 0.4647], ["N", 0.3333, 1.0, 0.4647], ["N", 0.1667, 0.1667, 0.4647], ["N", 0.3333, 0.5, 0.4647], ["N", 0.5, 0.8333, 0.4647], ["N", 0.5, 0.3333, 0.4647], ["N", 0.6667, 0.6667, 0.4647], ["N", 0.8333, 1.0, 0.4647], ["N", 0.6667, 0.1667, 0.4647], ["N", 0.8333, 0.5, 0.4647], ["N", 0.0, 0.8333, 0.4647], ["N", 1.0, 0.3333, 0.4647], ["Ga", 0.1667, 0.6667, 0.4238], ["Ga", 0.3333, 1.0, 0.4238], ["Ga", 0.1667, 0.1667, 0.4238], ["Ga", 0.3333, 0.5, 0.4238], ["Ga", 0.5, 0.8333, 0.4238], ["Ga", 0.5, 0.3333, 0.4238], ["Ga", 0.6667, 0.6667, 0.4238], ["Ga", 0.8333, 1.0, 0.4238], ["Ga", 0.6667, 0.1667, 0.4238], ["Ga", 0.8333, 0.5, 0.4238], ["Ga", 0.0, 0.8333, 0.4238], ["Ga", 1.0, 0.3333, 0.4238], ["N", 0.0, 0.5, 0.4104], ["N", 0.1667, 0.8333, 0.4104], ["N", 0.0, 0.0, 0.4104], ["N", 0.1667, 0.3333, 0.4104], ["N", 0.3333, 0.6667, 0.4104], ["N", 0.3333, 0.1667, 0.4104], ["N", 0.5, 0.5, 0.4104], ["N", 0.6667, 0.8333, 0.4104], ["N", 0.5, 0.0, 0.4104], ["N", 0.6667, 0.3333, 0.4104], ["N", 0.8333, 0.6667, 0.4104], ["N", 0.8333, 0.1667, 0.4104], ["Ga", 0.0, 0.5, 0.3695], ["Ga", 0.1667, 0.8333, 0.3695], ["Ga", 0.0, 0.0, 0.3695], ["Ga", 0.1667, 0.3333, 0.3695], ["Ga", 0.3333, 0.6667, 0.3695], ["Ga", 0.3333, 0.1667, 0.3695], ["Ga", 0.5, 0.5, 0.3695], ["Ga", 0.6667, 0.8333, 0.3695], ["Ga", 0.5, 0.0, 0.3695], ["Ga", 0.6667, 0.3333, 0.3695], ["Ga", 0.8333, 0.6667, 0.3695], ["Ga", 0.8333, 0.1667, 0.3695], ["N", 0.1667, 0.6667, 0.3561], ["N", 0.3333, 1.0, 0.3561], ["N", 0.1667, 0.1667, 0.3561], ["N", 0.3333, 0.5, 0.3561], ["N", 0.5, 0.8333, 0.3561], ["N", 0.5, 0.3333, 0.3561], ["N", 0.6667, 0.6667, 0.3561], ["N", 0.8333, 1.0, 0.3561], ["N", 0.6667, 0.1667, 0.3561], ["N", 0.8333, 0.5, 0.3561], ["N", 0.0, 0.8333, 0.3561], ["N", 1.0, 0.3333, 0.3561], ["H", 0.3333, 1.0, 0.3348], ["H", 0.1667, 0.1667, 0.3348], ["H", 0.3333, 0.5, 0.3348], ["H", 0.5, 0.8333, 0.3348], ["H", 0.6667, 0.6667, 0.3348], ["H", 0.6667, 0.1667, 0.3348], ["H", 0.8333, 0.5, 0.3348], ["H", 0.0, 0.8333, 0.3348], ["H", 1.0, 0.3333, 0.3348], ["Ga", 0.0025, 0.5084, 0.9995], ["Ga", 0.1696, 0.8537, 0.0006], ["Ga", 0.0199, 0.0057, 0.9996], ["Ga", 0.1691, 0.3361, 0.0005], ["Ga", 0.3344, 0.6705, 0.0007], ["Ga", 0.3178, 0.1569, 0.0001], ["Ga", 0.509, 0.5058, 0.9999], ["Ga", 0.6689, 0.8389, 0.9998], ["Ga", 0.5046, 0.0059, 0.0005], ["Ga", 0.668, 0.3348, 0.9998], ["Ga", 0.8381, 0.6774, 0.9987], ["Ga", 0.8416, 0.1728, 0.0002], ["N", 0.1688, 0.6792, 0.012], ["N", 0.3408, 0.0057, 0.0146], ["N", 0.1681, 0.1761, 0.0165], ["N", 0.339, 0.504, 0.013], ["N", 0.502, 0.8381, 0.0139], ["N", 0.4957, 0.3299, 0.0115], ["N", 0.6694, 0.672, 0.0137], ["N", 0.844, 0.0045, 0.0114], ["N", 0.6733, 0.1712, 0.0134], ["N", 0.8329, 0.5053, 0.0122], ["N", 0.0017, 0.8359, 0.0152], ["N", 0.0047, 0.3421, 0.0137], ["Ga", 0.1668, 0.6686, 0.0536], ["Ga", 0.3344, 0.0005, 0.0549], ["Ga", 0.1665, 0.1678, 0.0556], ["Ga", 0.3341, 0.4998, 0.0539], ["Ga", 0.5003, 0.834, 0.0542], ["Ga", 0.4986, 0.3323, 0.0534], ["Ga", 0.6673, 0.6676, 0.054], ["Ga", 0.8356, 0.0007, 0.0532], ["Ga", 0.6676, 0.1673, 0.0541], ["Ga", 0.8335, 0.5013, 0.0535], ["Ga", 0.9997, 0.8333, 0.055], ["Ga", 0.0009, 0.3344, 0.0541], ["N", 0.0, 0.5, 0.0677], ["N", 0.1667, 0.8333, 0.0677], ["N", 0.0, 0.0, 0.0677], ["N", 0.1667, 0.3333, 0.0677], ["N", 0.3333, 0.6667, 0.0677], ["N", 0.3333, 0.1667, 0.0677], ["N", 0.5, 0.5, 0.0677], ["N", 0.6667, 0.8333, 0.0677], ["N", 0.5, 0.0, 0.0677], ["N", 0.6667, 0.3333, 0.0677], ["N", 0.8333, 0.6667, 0.0677], ["N", 0.8333, 0.1667, 0.0677], ["Ga", 0.0, 0.5, 0.1086], ["Ga", 0.1667, 0.8333, 0.1086], ["Ga", 0.0, 0.0, 0.1086], ["Ga", 0.1667, 0.3333, 0.1086], ["Ga", 0.3333, 0.6667, 0.1086], ["Ga", 0.3333, 0.1667, 0.1086], ["Ga", 0.5, 0.5, 0.1086], ["Ga", 0.6667, 0.8333, 0.1086], ["Ga", 0.5, 0.0, 0.1086], ["Ga", 0.6667, 0.3333, 0.1086], ["Ga", 0.8333, 0.6667, 0.1086], ["Ga", 0.8333, 0.1667, 0.1086], ["N", 0.1667, 0.6667, 0.122], ["N", 0.3333, 1.0, 0.122], ["N", 0.1667, 0.1667, 0.122], ["N", 0.3333, 0.5, 0.122], ["N", 0.5, 0.8333, 0.122], ["N", 0.5, 0.3333, 0.122], ["N", 0.6667, 0.6667, 0.122], ["N", 0.8333, 1.0, 0.122], ["N", 0.6667, 0.1667, 0.122], ["N", 0.8333, 0.5, 0.122], ["N", 0.0, 0.8333, 0.122], ["N", 1.0, 0.3333, 0.122], ["Ga", 0.1667, 0.6667, 0.1629], ["Ga", 0.3333, 1.0, 0.1629], ["Ga", 0.1667, 0.1667, 0.1629], ["Ga", 0.3333, 0.5, 0.1629], ["Ga", 0.5, 0.8333, 0.1629], ["Ga", 0.5, 0.3333, 0.1629], ["Ga", 0.6667, 0.6667, 0.1629], ["Ga", 0.8333, 1.0, 0.1629], ["Ga", 0.6667, 0.1667, 0.1629], ["Ga", 0.8333, 0.5, 0.1629], ["Ga", 0.0, 0.8333, 0.1629], ["Ga", 1.0, 0.3333, 0.1629], ["N", 0.0, 0.5, 0.1763], ["N", 0.1667, 0.8333, 0.1763], ["N", 0.0, 0.0, 0.1763], ["N", 0.1667, 0.3333, 0.1763], ["N", 0.3333, 0.6667, 0.1763], ["N", 0.3333, 0.1667, 0.1763], ["N", 0.5, 0.5, 0.1763], ["N", 0.6667, 0.8333, 0.1763], ["N", 0.5, 0.0, 0.1763], ["N", 0.6667, 0.3333, 0.1763], ["N", 0.8333, 0.6667, 0.1763], ["N", 0.8333, 0.1667, 0.1763], ["Ga", 0.0, 0.5, 0.2172], ["Ga", 0.1667, 0.8333, 0.2172], ["Ga", 0.0, 0.0, 0.2172], ["Ga", 0.1667, 0.3333, 0.2172], ["Ga", 0.3333, 0.6667, 0.2172], ["Ga", 0.3333, 0.1667, 0.2172], ["Ga", 0.5, 0.5, 0.2172], ["Ga", 0.6667, 0.8333, 0.2172], ["Ga", 0.5, 0.0, 0.2172], ["Ga", 0.6667, 0.3333, 0.2172], ["Ga", 0.8333, 0.6667, 0.2172], ["Ga", 0.8333, 0.1667, 0.2172], ["N", 0.1667, 0.6667, 0.2306], ["N", 0.3333, 1.0, 0.2306], ["N", 0.1667, 0.1667, 0.2306], ["N", 0.3333, 0.5, 0.2306], ["N", 0.5, 0.8333, 0.2306], ["N", 0.5, 0.3333, 0.2306], ["N", 0.6667, 0.6667, 0.2306], ["N", 0.8333, 1.0, 0.2306], ["N", 0.6667, 0.1667, 0.2306], ["N", 0.8333, 0.5, 0.2306], ["N", 0.0, 0.8333, 0.2306], ["N", 1.0, 0.3333, 0.2306], ["H", 0.3333, 1.0, 0.2519], ["H", 0.1667, 0.1667, 0.2519], ["H", 0.3333, 0.5, 0.2519], ["H", 0.5, 0.8333, 0.2519], ["H", 0.6667, 0.6667, 0.2519], ["H", 0.6667, 0.1667, 0.2519], ["H", 0.8333, 0.5, 0.2519], ["H", 0.0, 0.8333, 0.2519], ["H", 1.0, 0.3333, 0.2519], ["Zr", 0.9938, 0.0157, 0.8825], ["Lu", 0.7159, 0.7399, 0.9364], ["O", 0.075, 0.287, 0.7945], ["N", 0.8049, 0.156, 0.6281], ["N", 0.0052, 0.9957, 0.6308], ["O", 0.4845, 0.7187, 0.79], ["Zr", 0.5775, 0.4895, 0.8289], ["O", 0.8565, 0.7325, 0.9629], ["N", 0.3415, 0.4364, 0.7502], ["O", 0.7569, 0.3397, 0.7393], ["O", 0.1762, 0.0293, 0.8987], ["O", 0.6261, 0.9894, 0.911], ["Zr", 0.8904, 0.992, 0.7658], ["Lu", 0.6772, 0.1617, 0.9362], ["Zr", 0.0155, 0.3537, 0.9408], ["N", 0.196, 0.6167, 0.7769], ["O", 0.8851, 0.3171, 0.9048], ["O", 0.3384, 0.82, 0.9005], ["Lu", 0.6227, 0.8561, 0.8206], ["Lu", 0.8122, 0.7099, 0.7107], ["O", 0.5044, 0.0143, 0.962], ["Lu", 0.8862, 0.2776, 0.7144], ["N", 0.5851, 0.5052, 0.7858], ["Zr", 0.7747, 0.69, 0.8743], ["O", 0.1684, 0.6873, 0.8506], ["O", 0.4911, 0.6669, 0.9127], ["Lu", 0.3299, 0.8075, 0.6512], ["Lu", 0.2819, 0.6502, 0.8196], ["Lu", 0.3087, 0.5132, 0.7069], ["O", 0.6552, 0.507, 0.6757], ["Zr", 0.552, 0.6455, 0.7568], ["O", 0.2976, 0.4026, 0.6691], ["Lu", 0.2161, 0.2817, 0.8252], ["O", 0.7948, 0.3568, 0.6836], ["O", 0.5828, 0.2517, 0.7848], ["O", 0.4559, 0.2224, 0.7306], ["O", 0.7044, 0.5632, 0.9086], ["O", 0.2819, 0.895, 0.7915], ["O", 0.2649, 0.4828, 0.8453], ["Zr", 0.1532, 0.4318, 0.7628], ["N", 0.5454, 0.0098, 0.7337], ["N", 0.741, 0.4947, 0.8477], ["N", 0.0313, 0.1646, 0.8507], ["N", 0.8451, 0.6751, 0.6272], ["Lu", 0.6616, 0.6686, 0.6457], ["O", 0.3166, 0.1984, 0.7967], ["O", 0.6458, 0.5247, 0.7322], ["O", 0.1925, 0.4812, 0.9086], ["N", 0.1654, 0.3146, 0.9606], ["N", 0.9442, 0.6668, 0.7403], ["Lu", 0.1792, 0.477, 0.6458], ["Lu", 0.4213, 0.0783, 0.8118], ["N", 0.9468, 0.4016, 0.844], ["Lu", 0.3815, 0.2018, 0.8835], ["O", 0.2265, 0.6258, 0.6769], ["N", 0.0935, 0.4437, 0.7216], ["Lu", 0.8923, 0.1991, 0.8232], ["Lu", 0.1881, 0.853, 0.878], ["Zr", 0.9602, 0.6004, 0.8372], ["O", 0.635, 0.6835, 0.8423], ["O", 0.6454, 0.8442, 0.9621], ["Zr", 0.6591, 0.1431, 0.7634], ["Zr", 0.6148, 0.9006, 0.7059], ["O", 0.0016, 0.4924, 0.6279], ["Lu", 0.7821, 0.5126, 0.7681], ["O", 0.9459, 0.6516, 0.7971], ["Lu", 0.6689, 0.172, 0.657], ["N", 0.9606, 0.6846, 0.6796], ["Lu", 0.3918, 0.8238, 0.7617], ["Lu", 0.526, 0.9936, 0.876], ["O", 0.6589, 0.3238, 0.9608], ["Lu", 0.3494, 0.6469, 0.8822], ["Zr", 0.1807, 0.1574, 0.9385], ["O", 0.6668, 0.3401, 0.6291], ["O", 0.0105, 0.498, 0.9615], ["Zr", 0.0649, 0.8654, 0.6499], ["N", 0.4636, 0.7145, 0.7255], ["O", 0.7258, 0.8143, 0.6818], ["O", 0.5, 0.4998, 0.6237], ["O", 0.0376, 0.1719, 0.9106], ["N", 0.37, 0.3047, 0.9225], ["N", 0.1727, 0.0289, 0.9714], ["Lu", 0.4377, 0.3279, 0.6513], ["O", 0.3281, 0.6494, 0.6241], ["O", 0.566, 0.9976, 0.7935], ["Zr", 0.431, 0.3188, 0.7655], ["O", 0.3344, 0.6537, 0.9627], ["O", 0.6678, 0.8384, 0.6247], ["O", 0.051, 0.959, 0.7661], ["O", 0.4565, 0.8071, 0.8481], ["N", 0.1868, 0.8309, 0.6252], ["O", 0.2292, 0.9497, 0.6801], ["Zr", 0.0894, 0.8012, 0.7689], ["Lu", 0.3537, 0.4964, 0.9405], ["N", 0.5025, 0.9555, 0.6776], ["N", 0.5746, 0.2311, 0.9009], ["Zr", 0.3954, 0.0264, 0.7051], ["O", 0.797, 0.0957, 0.6887], ["O", 0.5056, 0.2129, 0.6798], ["N", 0.7464, 0.8253, 0.7446], ["O", 0.8515, 0.1941, 0.9613], ["O", 0.8538, 0.1577, 0.7539], ["O", 0.3582, 0.0267, 0.8557], ["O", 0.4112, 0.3273, 0.8477], ["Lu", 0.754, 0.3207, 0.8706], ["O", 0.689, 0.124, 0.8467], ["Zr", 0.6351, 0.3657, 0.7071], ["Lu", 0.0925, 0.6575, 0.7108], ["Lu", 0.471, 0.8356, 0.939], ["N", 0.813, 0.8619, 0.8958], ["O", 0.8257, 0.9868, 0.8041], ["Zr", 0.5819, 0.3907, 0.9311], ["Zr", 0.8565, 0.5269, 0.6503], ["Lu", 0.0584, 0.3463, 0.877], ["N", 0.9759, 0.7735, 0.8619], ["Lu", 0.8327, 0.0031, 0.6494], ["O", 0.3405, 0.172, 0.6241], ["O", 0.2437, 0.8469, 0.7334], ["O", 0.5436, 0.5212, 0.9601]]}, "definitions": "The barrier for holes is the channel's valence edge less the insulator's, and that for electrons is the insulator's conduction edge less the channel's. By our own rule, the glass's valence edge passes over one filled level for every 20 anions, which in oxides usually puts it 0.2 to 0.7 eV under the highest, and with nitrogen can put it further. Its conduction edge passes over up to as many empty levels that are spread over fewer than ten atoms.", "run_times": ["r²SCAN and HSE06 on the channel's crystal (4 atoms): 11 s on 16 vCPUs (Intel Xeon).", "melt, quench and vibrations of the glass with PET-MAD, 6 runs (99 atoms): 1,496 to 2,060 s each on 4 vCPUs (AMD EPYC).", "r²SCAN relaxation of the glass in the DFT code, 6 runs (99 atoms): 400 to 1,873 s each on 16 vCPUs (Intel Xeon).", "levels of the glass in the DFT code, once with HSE06 and twice with dielectric-dependent PBE0, 6 runs (99 atoms): 741 to 2,128 s each on 16 vCPUs (Intel Xeon).", "melt and quench of the insulator on the channel with PET-MAD, 10 runs (287 atoms): 1,077 to 1,983 s each on 16 vCPUs (AMD EPYC).", "r²SCAN relaxation of the stack in the DFT code, 10 runs (377 atoms): 534 to 1,652 s each on 16 vCPUs (Intel Xeon)."]}